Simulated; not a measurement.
{"material": "Pmc2₁ AlGaN₂(100) on P-6m2 WC(11-20)", "what": "A dielectric film's permittivity, and the inverse capacitance of its ideal interface, calculated in r²SCAN+rVV10", "check_against_measurements": "The interface capacitance from this method failed its check against measurements, so it is only an ideal, abrupt interface's and shouldn't be taken for a real device's. On six measured capacitors it did worse than guessing, being about 60 m²/F too low for two of amorphous Al₂O₃, for which sapphire stood in, and from 7 too low to 9 too high for the others. The permittivities were far better than guessing, but also missed the bars that were set beforehand: the static one through a few crystals with soft modes, and the electronic one narrowly.", "cell": {"method": "Both lattices are from r²SCAN+rVV10 in VASP, and the electrode is strained to fit the film. This is the pair's smallest fit, whose faces needn't be those that would grow. The learned potential PET-MAD, with D3's dispersion, relaxed 32 placings and chose the endings and how the two lie. r²SCAN+rVV10 in our DFT code then relaxed the stack to 0.01 eV/Å, within any symmetry that it nearly had, and with the electrode's last 3 Å held where that potential left it. The DFT runs have no spin. It wasn't searched for unstable modes, and nothing tests whether the two would react.", "film": {"bulk_lattice_lengths_A": [3.141, 5.435, 5.088], "atoms": 56, "thickness_between_outer_atoms_A": 20.6, "plane_at_the_interface_before_relaxing": "2 Ga and 2 N"}, "electrode": {"bulk_lattice_lengths_A": [2.905, 2.905, 2.833], "atoms": 28, "thickness_between_outer_atoms_A": 8.7, "plane_at_the_interface_before_relaxing": "2 W and 2 C", "strain_in_the_plane": "+1.1% and −4.1%"}, "shortest_distance_across": "1.56 Å, from the electrode's C to the film's N"}, "warnings": ["The film is one ordered cell that stands in for an alloy, and its face is named on that cell's axes."], "definitions": "The permittivity is along the film's normal. For a film of thickness t, 1/C per area is t/(ε ε₀) plus this one interface's inverse capacitance, and a capacitor's other interface adds its own. t counts from where the film would begin if all its atoms had the density of its middle, and each Å by which that plane is moved into the film adds 11.29/ε m²/F. A negative value only means that the film acts thinner than t. The added oxide thickness is the same quantity in Å of SiO₂. The electrode's imperfect screening is included. A small part of that, the Fermi level's rise within its bands, was worked out from its levels outside the program. Here t counts from 0.86 Å above the electrode's highest atom. Our DFT code's own output counts t from the input's dielectric_boundary, midway between the two sides, and lacks that small part, so it prints another value.", "with_relaxed_ions": {"method": "r²SCAN+rVV10, on 5×5 k-points with 0.15 eV of Gaussian smearing. A charged sheet over the film draws in 3×10¹² holes per cm², and the values come from a straight line through the potential's change in the film. The ions relax in its field, at 0 K, with the film free along its normal and in shear but clamped in its plane. Constant forces cancel those that the first relaxation left. Electrons were tried first, with frozen ions, and gave no value.", "program": "Our DFT code (PAW, 500 eV)", "known_error": "The permittivity was a median of 4% from measurements at room temperature, on 39 crystals, but four of the five measured above 30 came out 18 to 110% too high. The inverse capacitance failed its check, and in trials on about 40 stacks a thicker film, a tighter relaxation or an electrode's finer k-mesh moved it by up to 0.8 m²/F, but for one that then fell into another structure.", "errors_from_the_lines_bend_and_any_leak_alone": {"permittivity": 0.03, "inverse_capacitance_m2_per_F": 0.06}, "static_permittivity": 8.75, "inverse_interface_capacitance_m2_per_F": 0.2, "added_oxide_thickness_A": 0.1}, "with_frozen_ions": {"method": "r²SCAN+rVV10, on 5×5 k-points with 0.15 eV of Gaussian smearing. A charged sheet over the film draws in 3×10¹² holes per cm², and the values come from a straight line through the potential's change in the film. The ions are frozen. Electrons were tried first, with frozen ions, and gave no value.", "program": "Our DFT code (PAW, 500 eV)", "known_error": "The permittivity was 5% too high on average, against 36 measured crystals. This inverse capacitance wasn't compared with measurements. A k-mesh twice as fine moved it by up to 0.3 m²/F on ten electrodes. VASP repeated it within 0.5 on five of the six stacks that had a value in both codes.", "errors_from_the_lines_bend_and_any_leak_alone": {"permittivity": 0.02, "inverse_capacitance_m2_per_F": 0.1}, "electronic_permittivity": 4.76, "inverse_interface_capacitance_m2_per_F": -0.2, "added_oxide_thickness_A": -0.1}, "bulk_crystal": {"method": "The dielectric response of the film's bulk crystal in r²SCAN+rVV10, along the film's normal, at 0 K and in a fixed cell", "program": "our DFT code", "known_error": "Against measurements, the electronic value was 5% too high on average (41 crystals). The static one was a median of 5% off (43), but up to 60% too high where a mode is soft, and over three times too high in rutile.", "pressure_at_this_lattice_GPa": -0.4, "static_permittivity": 8.63, "electronic_permittivity": 4.74}, "structure": {"about": "As relaxed above. The first 56 atoms are the film's.", "cell_in_the_plane_A": [[5.088, 0.0], [0.0, 5.435]], "symbols": "Al Al N N Ga Ga N N Al Al N N Ga Ga N N Al Al N N Ga Ga N N Al Al N N Ga Ga N N Al Al N N Ga Ga N N Al Al N N Ga Ga N N Al Al N N Ga Ga N N W C W C W C W C W C W C W C W C W C W C W C W C W C W C", "positions_A": "2.59 3.44 36.59; 5.14 1.99 36.59; 0.83 3.59 36.80; 3.37 1.84 36.80; 0.16 4.53 35.27; 2.70 0.90 35.27; 3.29 4.49 35.22; 0.74 0.94 35.22; 2.70 3.61 33.63; 0.15 1.82 33.63; 0.80 3.59 33.65; 3.34 1.84 33.65; 0.15 4.52 32.08; 2.69 0.91 32.08; 3.28 4.49 32.07; 0.74 0.94 32.07; 2.70 3.62 30.50; 5.24 1.81 30.50; 0.80 3.58 30.51; 3.35 1.85 30.51; 5.24 4.52 28.94; 2.69 0.91 28.94; 3.28 4.49 28.94; 0.73 0.94 28.94; 2.70 3.62 27.37; 5.24 1.81 27.37; 0.80 3.58 27.37; 3.35 1.85 27.37; 5.24 4.52 25.80; 2.69 0.91 25.80; 3.28 4.49 25.79; 0.73 0.94 25.80; 2.70 3.62 24.22; 5.24 1.81 24.23; 0.80 3.58 24.23; 3.35 1.85 24.24; 5.24 4.52 22.66; 2.69 0.91 22.67; 3.28 4.49 22.65; 0.74 0.94 22.66; 2.69 3.62 21.08; 5.24 1.82 21.09; 0.80 3.59 21.08; 3.35 1.85 21.11; 5.22 4.52 19.52; 2.71 0.90 19.55; 3.26 4.49 19.49; 0.76 0.93 19.53; 2.63 3.61 17.92; 0.23 1.85 17.99; 0.76 3.62 17.94; 3.42 1.90 18.10; 5.04 4.36 16.31; 3.48 1.29 16.31; 3.08 4.11 16.17; 0.34 0.98 16.24; 2.12 2.62 6.00; 0.64 3.98 6.06; 4.77 2.62 7.34; 3.07 3.98 7.36; 2.22 2.62 8.83; 0.52 3.98 8.84; 4.76 2.62 10.30; 3.07 3.98 10.29; 2.22 2.62 11.74; 0.53 3.98 11.76; 4.77 2.61 13.24; 3.09 3.98 13.20; 2.24 2.66 14.61; 0.63 3.98 14.56; 2.12 5.34 6.00; 0.64 1.26 6.06; 4.77 5.34 7.34; 3.07 1.26 7.36; 2.22 5.34 8.83; 0.52 1.26 8.84; 4.76 5.34 10.29; 3.06 1.27 10.29; 2.22 5.34 11.73; 0.53 1.27 11.76; 4.78 5.34 13.22; 3.06 1.27 13.21; 2.24 5.33 14.61; 0.62 1.24 14.73"}, "notes_on_the_results": {"warnings": ["At the interface, 1 Ga of the film's atoms lost at least half of their bonds within it."]}, "run_times": ["structure search with the learned potential PET-MAD and D3 (84 atoms): 179 s on 16 vCPUs (AMD EPYC).", "r²SCAN+rVV10 relaxation of the stack in our DFT code (84 atoms): 265 s on 16 vCPUs (AMD EPYC).", "r²SCAN+rVV10 gating of the stack with frozen ions in our DFT code, 2 runs (84 atoms): 283 to 423 s each on 16 vCPUs (AMD EPYC).", "r²SCAN+rVV10 gating of the stack with relaxed ions in our DFT code (84 atoms): 1,165 s on 16 vCPUs (AMD EPYC).", "r²SCAN+rVV10 dielectric response of the bulk crystal in our DFT code (8 atoms): 27 s on 16 vCPUs (AMD EPYC)."]}